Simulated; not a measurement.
{"film": "amorphous In–Zn oxide (In:Zn = 5:1)", "defect": "one H in an oxygen vacancy", "method": "Plane-wave PAW DFT in VASP 6.6.1, with the potentials In_d, Ga_d_GW, Zn, O and H, at 450 eV, in a periodic amorphous cell of about 72 metal atoms, made self-consistent at the one k-point (¼, ¼, ¼). Each run begins with a rough one in PBEsol, which in a charged cell gives a BRMIX warning, as it starts from neutral atoms. Every run is a single point at a structure that r²SCAN relaxed in our DFT code, in a cell that a learned potential had quenched. A defect's structure is a minimum from a search about one site. It needn't be the lowest there, nor its charge the stable one. The cell has one defect for about 100 O, and a uniform background cancels any charge. Its O are matched to the perfect film's by the least movement, which also names any vacant site, and a distance from the defect is from the nearest of that site and its H. r²SCAN and LAK are meta-GGAs, and HSE06 is a screened hybrid. A shift is a core electron's binding energy, as XPS sees it, less its element's mean in the perfect cell. An initial-state shift has no hole, and is that of the depth of r²SCAN's 1s level, for the metals too. A shift with the hole comes from the cost in total energy of taking an electron from one atom's O 1s, In 3d, Ga 2p or Zn 2p shell and out of the cell, while the valence electrons relax, without spin, and the atoms and the other core electrons are held. That cost less the 1s level's depth is set against its mean over eight O, or two atoms of that metal, drawn at random from the perfect cell, and the difference is added to the initial-state shift. A defect's cell is aligned with the perfect one on the levels of the half of the atoms that lie furthest from the defect. The atoms described are any hydroxyl's O, the nearest metal to any H on metal and, where electrons are trapped, the nearby metal or pair of metals whose spheres gain most s electrons in r²SCAN. Beside an H, those must also match the metals that hold the electrons in our DFT code. If that leaves no O or no metal, the most changed one is added, which is that within 4 Å whose 1s level the defect moves most, up or down. In, Ga and Zn count as bonded to O within 2.65, 2.35 and 2.5 Å, and to H within 2.45, 2.2 and 2.25, and H to O within 1.3.", "film's_making": "The film is modelled by 7 cubic, periodic and stoichiometric cells of 174 atoms, with no surface and no hydrogen of their own. A learned potential cooled each from a melt, at 30 K/ps from 1,900 to 700 K, at no pressure. Most compositions were cooled more slowly, but those like this one then tend to crystallise. 1 more of this film's cells was dropped for beginning to crystallise. r²SCAN relaxed the cells to zero pressure, though a cube keeps a shear stress of about 1 GPa, and aged them: it put a vacancy (neutral, and +2) or a proton at each O, or a hydride beside each metal atom, relaxed, undid that and relaxed again, and kept any form that was over 0.04 eV lower with no O–O or metal–metal bond. A wider search can still find lower ones. A sputtered or ALD film isn't made so, and its structure may differ.", "known_errors": "An initial-state shift can have the wrong sign beside a defect: in our first 450 or so defects, r²SCAN's hole added 0.4 to 1.0 eV at a hydroxyl, and took 0.3 to 1.0 eV from a metal with trapped electrons, 0.2 ± 0.1 from a hydride's metal and 0.1 ± 0.2 from an O beside a vacancy. Beside a charged defect that was alone, with no free carriers, the shifts would be roughly 0.2 eV higher for each positive charge and lower for each negative one, which can be 100% of them, and that isn't added. The few drawn atoms leave the zero of the shifts with a hole unsure by about 0.04 eV, or 8% of a shift of 0.5 eV. In five defects' cells, a cutoff of 600 eV or four k-points moved r²SCAN's shifts by at most 0.01 eV, or 2% of their mean size. Between gases, such shifts were within about 5% of those of PySCF with all electrons, though each metal had only two or three gases. No larger cell was tried, and no second code has repeated a film.", "lab_check": "Against hydroxyls' measured O 1s shifts in eight crystalline hydroxides and oxyhydroxides, r²SCAN's were 14% (0.16 eV) off on average, mostly too small, which passes our bar of 25%. LAK's and HSE06's were 12% off. In amorphous InGaZnO₄, ZnGa₂O₄ and ZnAl₂O₄, seven separations of O 1s from a metal's line, less the same in that metal's own oxide, were 92% (0.23 eV) off in r²SCAN, which misses that bar, though the sources themselves scatter by 0.1 to 0.3 eV. The shifts of metal–metal bonds in GaSe and InSe had the right sign and were 33% too small, but are too few for a test. No shift at a vacancy or a hydride was checked.", "series": "XPS shifts: single H atoms in oxygen vacancies in amorphous In–Zn oxide (In:Zn = 5:1)", "cell": {"name": "cell 1, site 151", "atoms_with_no_defect": "In60 Zn12 O102", "side_Å": 13.3, "film's_density_g/cm³": 6.63}, "charge": "+1", "hydrogen_is": "H on metal", "metals_about_the_vacant_site_in_the_perfect_film": "In4Zn", "atoms_within_4_Å_of_the_defect_or_described_below,_by_their_numbers_in_this_cell,_xyz_in_Å": "the vacant site: -0.54 0.26 0.36; H 173: 0.00 0.00 0.00; Zn 68: -0.33 -1.65 0.13; In 59: 0.25 0.86 -1.78; O 82: -2.16 0.22 -1.66; In 57: 0.93 0.23 2.53; O 109: 0.64 2.23 1.66; In 28: -1.22 2.89 0.84; O 86: 0.26 -1.79 2.11; In 49: -3.36 -0.10 0.16; O 169: 0.38 -1.18 -2.58; O 125: -0.68 2.76 -1.20; O 116: 2.67 0.43 1.36; O 123: -3.12 2.02 0.19; Zn 69: 2.29 2.11 0.49; O 88: 2.24 1.74 -1.50; O 167: -0.93 0.14 3.61; O 118: 0.87 -3.18 -0.16; O 130: -1.97 -2.59 -0.60; O 91: -3.10 -1.45 1.77; Zn 71: -1.56 -1.14 -2.98; O 98: 3.08 -1.30 -1.49; In 47: -1.61 -1.85 3.31; O 149: -2.21 2.84 2.70; In 12: -2.79 2.30 -2.06; In 13: 3.82 -0.92 0.34; In 5: 1.74 -2.80 -2.19; O 161: 0.14 1.46 -3.72", "atoms": [{"line": "O 1s of atom 91", "is": "the most changed O within 4 Å", "neighbours_(and_how_many_O_each_metal_has)": "Zn at 2.00 Å (4 O), In at 2.11 Å (5 O), In at 2.19 Å (5 O), In at 2.40 Å (6 O)", "from_the_defect_Å": 3.39, "in_the_perfect_film": "Zn at 1.95 Å (4 O), In at 2.14 Å (6 O), In at 2.15 Å (5 O), In at 2.47 Å (6 O)", "moved_from_there_Å": 0.09, "initial-state_shift_in_r²SCAN_eV": 0.37, "of_which_the_change_from_the_perfect_film_eV": 0.48, "shift_with_the_hole_eV": {"r²SCAN": 0.29, "LAK": 0.28, "HSE06": 0.29}}, {"line": "Zn 2p of atom 68", "is": "the nearest metal to an H on metal", "neighbours": "O at 1.96, 2.02 and 2.08 Å; H at 1.68 Å; nearest metal Zn at 2.79 Å", "from_the_defect_Å": 1.68, "in_the_perfect_film": "O at 1.98, 2.04, 2.05, 2.17 and 2.24 Å; nearest metal In at 2.99 Å", "moved_from_there_Å": 0.2, "initial-state_shift_in_r²SCAN_eV": 0.88, "of_which_the_change_from_the_perfect_film_eV": 0.95, "shift_with_the_hole_eV": {"r²SCAN": 0.53, "LAK": 0.55, "HSE06": 0.51}}], "other_atoms_within_4_Å": {"columns": "the atom (and its neighbours), its distance from the defect in Å, its initial-state shift in r²SCAN, and the change in that from the perfect film, in eV", "rows": ["In 59 (5 O and 1 H, was 6 O) 1.99 0.22 0.32", "O 82 (In3Zn) 2.59 0.09 0.43", "In 57 (5 O, was 6 O) 2.62 0.22 0.39", "O 109 (In3Zn) 2.64 0.68 0.32", "In 28 (5 O, was 6 O) 2.76 0.46 0.19", "O 86 (In3Zn) 2.78 0.32 0.42", "In 49 (5 O, was 6 O) 2.85 0.65 0.55", "O 169 (In3Zn, was In2Zn2) 2.86 -0.14 -0.03", "O 125 (In4) 2.95 0.52 0.18", "O 116 (In2Zn) 3.03 0.12 0.20", "O 123 (In4) 3.13 0.57 0.25", "Zn 69 (4 O) 3.15 0.27 0.09", "O 88 (In3Zn) 3.21 0.44 0.08", "O 167 (In3Zn) 3.27 0.08 0.22", "O 118 (In2Zn2) 3.30 -0.07 0.00", "O 130 (In2Zn2, was In3Zn) 3.31 0.14 0.20", "Zn 71 (4 O) 3.55 0.07 0.23", "O 98 (In3) 3.66 -0.03 0.03", "In 47 (5 O) 3.78 0.02 0.24", "O 149 (In3Zn) 3.86 0.48 0.15", "In 12 (6 O) 3.88 0.25 0.12", "In 13 (4 O) 3.94 0.25 0.10", "In 5 (6 O) 3.96 -0.48 -0.07", "O 161 (In2Zn, was In3Zn) 3.99 -0.97 -0.11"]}, "initial-state_shifts_in_r²SCAN_of_the_cell's_101_O": {"mean_change_from_the_perfect_film_of_the_15_within_4_Å_eV": 0.19, "greatest_eV": {"here": 0.77, "at_the_same_sites_in_the_perfect_film": 0.69}, "number_over_+0.8_eV": {"here": 0, "at_the_same_sites_in_the_perfect_film": 0}}, "rough_addition_to_the_shifts_beside_the_defect_if_it_were_alone,_with_no_background_or_free_carriers,_as_a_point_charge_in_the_film's_calculated_static_permittivity_eV": 0.16, "mean_seconds_for_one_hole_on_16_vCPUs,_with_the_last_two_starting_from_r²SCAN's_orbitals": {"the start in PBEsol": 211, "r²SCAN": 318, "LAK": 465, "HSE06": 2038}, "run_times": ["r²SCAN ground state, with core levels and field gradients, in VASP, 2 runs (174 atoms): 740 to 830 s each on 16 vCPUs (AMD EPYC).", "single points with a core hole in r²SCAN, then LAK, then HSE06, in VASP, 2 runs (174 atoms): 2,625 to 3,442 s each on 16 vCPUs (AMD EPYC, Intel Xeon).", "LAK ground state, with core levels and field gradients, in VASP (174 atoms): 658 s on 16 vCPUs (Intel Xeon).", "HSE06 ground state, with core levels and field gradients, in VASP (174 atoms): 3,456 s on 16 vCPUs (AMD EPYC)."]}